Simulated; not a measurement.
{"formula": "Li10N3I", "space_group": "P-6m2", "property": "band gap", "method": {"name": "HSE06, without phonons or spin–orbit coupling, but for the values that name the coupling", "program": "dft", "known_error": "In our tests on 150 semiconductors to which it gave 1 to 4 eV, HSE06 missed the measured gap by 0.3 eV on average, and was up to about 1 eV too narrow in ionic ones."}, "notes": ["The change that spin–orbit coupling makes to the gap is from HSE06 made self-consistent with it."], "structure": {"cell": {"a": 7.428, "c": 3.911}, "sites": [["Li", "1a", 0, 0, 0], ["Li", "3j", 0.1614, 0.8386, 0], ["Li", "3j", 0.5542, 0.4458, 0], ["Li", "3k", 0.8411, 0.1589, 0.5], ["N", "3j", 0.8422, 0.1578, 0], ["I", "1d", "1/3", "2/3", 0.5]], "relaxed_in": "r²SCAN", "starting_structure": "a calculated one, made by putting other elements into a structure from the Materials Project or the Crystallography Open Database and relaxing it with the learned potential PET-OMat"}, "values": {"band_gap_eV": 2.44, "gap_type": "indirect", "valence_top_at": "H", "conduction_bottom_at": "A", "least_direct_gap_eV": 2.75, "least_direct_gap_at": "A", "band_gap_with_spin_orbit_eV": 2.44, "least_direct_gap_with_spin_orbit_eV": 2.75}, "ground_state": {"method": "r²SCAN", "program": "dft", "energy_above_hull_meV_per_atom": 0, "band_gap_eV": 1.91, "band_gap_with_spin_orbit_eV": 1.9, "magnetic_order": "none"}, "run_times": {"this_property": ["HSE06 single point with band energies, 2 runs (14 atoms, bands at 2 k-points): 12 s (54 k-points) and 15 s (45 k-points) on 16 vCPUs (AMD EPYC).", "HSE06+SOC single point with band energies (14 atoms, 45 k-points, bands at 2 k-points): 88 s on 16 vCPUs (AMD EPYC).", "Together these used 31 vCPU-minutes."]}}